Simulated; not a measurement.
{"material": "amorphous SiO₂/largely crystalline HfO₂ with an oxide layer of Ba, at 10.9×10¹⁴ cations/cm²", "family": "thinner and thicker dipole layers between amorphous silica and largely crystalline hafnia", "design": {"dopant": "Ba", "codopant": null, "share": 50, "cations": 12}, "added_cations_1e14_per_cm2": {"Ba": 10.88}, "method": "Learned potentials made this structure. NEP89 quenched the two films, and PET-MAD relaxed them, and then, with every mass set to 25 u, melted the middle of the stack at 5000 K, held it at 3200 K for 4.5 ps, cooled it to 1400 K in 9 ps and then to 100 K, and relaxed it. r²SCAN at 500 eV (PAW, Γ point, dipole correction) then relaxed it for up to 12 steps, towards 0.12 eV/Å. Atoms tagged 0 stayed where the potentials put them, and those tagged 2 moved as one body. The undoped stacks' and crystalline oxides' values were calculated beforehand in the DFT code, with the same PAW files. A threshold shift is the vacuum step of a blank, which is the same stack with a layer of HfO₂, less this stack's. The blank's layer has as many cations as this one. What HSE06 adds to the blank is taken from a blank with eight. No cell was tested for whether bonds still join the silica to the hafnia.", "check_against_measurements": "At this dose the method failed its check. With La, Al and Y, mean shifts from the blank were 0.37 V off, where predicting no shift gives 0.29, though the three came out in the measured order. From the stack with no layer, which wasn't the check's zero, they were 0.20 V off. The measured values were interpolated or scaled from other doses, and the other elements and quantities are unchecked at this one. No measured shift was compared for Ba.", "limits": "There is no silicon channel, gate metal or fixed charge, and the layer was put at the interface by hand. The potentials have no explicit long-range electrostatics. PET-MAD's energies favour large dipoles more than r²SCAN's do, so it probably exaggerates differences between layers. The slab's free faces can set its gap. The melt's height is fixed by an assumed volume for each oxide, which the added thickness mostly repeats.", "note": "This is one small glass. Its step scatters from glass to glass by 0.6 to 1.2 V, depending on the layer, so only the mean of many is a prediction. A state's shares are as the DFT code divides it among the atoms, and another division would give other shares.", "zero_of_the_shifts": "The blank only adds HfO₂ to HfO₂, which should shift nothing, yet its vacuum step lies 0.41 ± 0.05 V from that of the stack with no layer, for an unknown cause. So the zero of these shifts is unsure by about that much, and those from the blank were mostly more negative than the measured ones.", "threshold_shift_of_all_cells_V": {"mean": -1.905, "standard_error": 0.092, "cells": 128, "mean_from_the_stack_with_no_layer": -1.495}, "r2SCAN": {"vacuum_step_hafnia_less_silica_eV": -0.615, "slab_gap_eV": 3.474, "highest_filled_state_shares": {"Si": 0.0, "O": 0.92, "Hf": 0.0, "Ba": 0.08}, "lowest_empty_state_shares": {"Si": 0.0, "O": 0.39, "Hf": 0.61, "Ba": 0.0}, "threshold_shift_V": -1.147, "largest_force_left_eV_per_angstrom": 0.052, "dopants": {"Ba": {"effective_coordination_number": 5.65, "oxygen_bond_angstrom": 2.726, "share_of_its_oxygens_on_Si": 0.54, "share_of_its_oxygens_on_Hf": 0.44}}, "Si_O_Si_bridges": 43, "oxygens_on_one_Si": 11, "O_O_bonds": 0}, "structure_from_the_learned_potentials": {"cell_angstrom": [10.5, 10.5, 31.0], "elements": "Si O O Si O O O O O O O O O O Si O O O O Si O Si O Si O O O Si O O Si O Si Si O O O O O Si O O Si Si Si Si Si O O O O O O Si Si O O O Si Si Si Si O O O O O O Si Si O O O O Hf O O Hf Hf O O Hf O O O O O Hf Hf O O Hf Hf O O Hf O O O O O Hf O O O Hf Hf Hf O O Hf O O O Hf O O O O O O O O Hf O Hf Hf Hf Hf O O O O O O O O Hf Hf Hf Hf O O O O O Ba O O O Ba O Ba O O Ba Ba Ba O Ba Ba Ba O O O Ba Ba Ba", "tags": "100111110011010010000000101011011001100100010100000110010011110011111001221221222221111112221121211121212221121212221122112211212111221212221111111111111111111111111111", "positions_angstrom": [[4.778, 4.795, 9.57], [6.033, 1.217, 6.207], [3.886, 8.082, 8.523], [2.762, 2.249, 15.287], [0.84, 2.952, 9.881], [1.427, 10.34, 10.969], [0.086, 0.74, 8.971], [5.93, 3.645, 10.009], [4.447, 2.524, 7.934], [1.002, 2.716, 5.17], [0.738, 8.04, 12.188], [7.647, 2.084, 11.148], [8.086, 0.843, 7.893], [1.54, 7.98, 9.713], [3.244, 1.565, 8.463], [6.092, 9.52, 7.739], [6.245, 5.322, 13.138], [9.304, 9.105, 7.942], [6.905, 5.936, 5.936], [1.547, 9.244, 5.774], [5.449, 5.414, 8.186], [9.769, 4.477, 8.403], [0.288, 3.91, 7.303], [2.596, 6.413, 5.897], [8.387, 0.266, 12.988], [10.462, 9.365, 5.495], [8.611, 10.219, 10.308], [6.982, 0.121, 6.909], [8.487, 6.77, 12.956], [3.16, 4.434, 9.449], [2.14, 1.703, 5.785], [3.843, 6.214, 13.417], [7.904, 5.263, 12.911], [4.805, 9.402, 8.71], [7.857, 9.764, 5.841], [8.643, 3.525, 9.141], [3.265, 8.609, 11.69], [8.753, 5.523, 7.713], [1.642, 5.239, 5.299], [1.595, 4.349, 10.179], [5.622, 3.816, 6.034], [9.032, 7.354, 5.878], [8.516, 5.862, 6.149], [8.718, 0.868, 11.553], [4.952, 2.414, 6.383], [0.938, 1.323, 10.294], [9.152, 8.893, 6.306], [4.192, 6.049, 5.877], [2.104, 0.169, 5.233], [2.278, 7.878, 5.192], [9.487, 4.816, 5.288], [1.762, 4.676, 11.707], [2.741, 1.605, 9.996], [5.515, 5.344, 6.55], [2.284, 7.912, 8.274], [5.29, 9.527, 10.258], [2.138, 6.531, 7.452], [2.01, 1.713, 7.421], [9.179, 0.029, 8.789], [1.726, 8.784, 11.185], [5.058, 6.224, 12.408], [7.555, 3.509, 10.363], [3.814, 0.082, 8.301], [1.738, 9.137, 7.377], [0.309, 5.269, 9.448], [10.216, 1.503, 11.503], [4.84, 5.784, 10.853], [5.052, 10.154, 12.903], [4.815, 9.074, 11.758], [0.465, 4.179, 5.712], [3.65, 2.209, 5.435], [5.698, 7.753, 12.216], [7.292, 10.118, 25.763], [2.044, 3.107, 25.781], [7.4, 8.526, 21.577], [2.044, 10.111, 25.769], [4.488, 6.604, 25.83], [4.963, 6.644, 20.311], [5.916, 3.107, 24.289], [9.732, 3.11, 25.827], [7.292, 3.114, 25.757], [0.671, 10.112, 24.297], [9.733, 6.614, 25.821], [9.105, 7.973, 20.804], [6.422, 6.649, 22.056], [3.373, 3.289, 21.908], [0.721, 2.806, 22.234], [2.468, 5.07, 21.665], [7.43, 4.636, 21.665], [2.044, 6.614, 25.779], [4.488, 3.102, 25.825], [0.674, 3.113, 24.306], [9.895, 1.331, 21.671], [3.072, 2.213, 19.619], [10.057, 4.861, 24.011], [6.14, 8.358, 17.677], [2.08, 8.359, 23.817], [0.674, 10.168, 22.227], [6.063, 10.037, 22.19], [6.213, 4.943, 20.088], [7.328, 8.361, 23.812], [10.414, 6.459, 20.347], [10.055, 8.363, 24.005], [1.417, 8.084, 19.977], [2.083, 4.864, 23.824], [8.586, 8.362, 25.394], [3.336, 1.354, 25.402], [4.775, 3.332, 19.699], [4.105, 7.531, 18.65], [7.33, 4.869, 23.808], [2.338, 1.658, 21.467], [4.487, 10.104, 25.827], [1.13, 4.817, 20.295], [9.733, 10.112, 25.82], [8.583, 1.362, 25.391], [7.327, 1.362, 23.805], [8.36, 0.034, 21.143], [0.942, 6.649, 22.19], [10.056, 1.365, 24.007], [4.8, 1.355, 24.006], [3.156, 10.271, 21.271], [6.603, 6.78, 16.68], [4.806, 4.858, 24.014], [3.336, 8.354, 25.403], [3.688, 5.1, 19.943], [2.029, 7.291, 17.932], [8.584, 4.861, 25.394], [2.141, 8.624, 21.724], [5.918, 10.108, 24.295], [6.013, 3.157, 22.141], [0.569, 1.275, 20.108], [8.85, 5.225, 20.46], [2.08, 1.366, 23.817], [4.804, 8.355, 24.012], [2.629, 1.379, 16.662], [7.293, 6.613, 25.773], [6.362, 8.172, 19.842], [0.674, 6.612, 24.302], [5.922, 6.608, 24.3], [3.339, 4.855, 25.407], [6.768, 1.324, 21.539], [5.892, 1.563, 19.803], [3.537, 7.0, 21.684], [2.46, 6.569, 16.2], [4.307, 2.681, 14.925], [7.681, 9.547, 17.423], [4.568, 5.154, 15.783], [5.021, 9.506, 16.545], [8.398, 2.697, 21.471], [7.995, 4.79, 11.288], [10.017, 2.255, 14.458], [1.754, 3.547, 15.427], [1.013, 3.164, 18.086], [8.948, 2.664, 16.981], [2.247, 1.307, 14.033], [2.935, 9.445, 14.979], [3.483, 10.437, 18.579], [9.859, 9.648, 18.72], [8.659, 4.252, 13.868], [1.25, 5.844, 13.811], [8.068, 4.907, 17.861], [4.204, 2.084, 12.384], [1.612, 9.055, 17.331], [0.127, 6.502, 18.318], [5.332, 3.555, 17.876], [7.284, 8.769, 14.163], [9.36, 7.302, 10.591], [6.619, 1.511, 16.94]]}, "structure_after_r2SCAN": {"cell_angstrom": [10.5, 10.5, 31.0], "elements": "Si O O Si O O O O O O O O O O Si O O O O Si O Si O Si O O O Si O O Si O Si Si O O O O O Si O O Si Si Si Si Si O O O O O O Si Si O O O Si Si Si Si O O O O O O Si Si O O O O Hf O O Hf Hf O O Hf O O O O O Hf Hf O O Hf Hf O O Hf O O O O O Hf O O O Hf Hf Hf O O Hf O O O Hf O O O O O O O O Hf O Hf Hf Hf Hf O O O O O O O O Hf Hf Hf Hf O O O O O Ba O O O Ba O Ba O O Ba Ba Ba O Ba Ba Ba O O O Ba Ba Ba", "tags": "100111110011010010000000101011011001100100010100000110010011110011111001221221222221111112221121211121212221121212221122112211212111221212221111111111111111111111111111", "positions_angstrom": [[4.771, 4.846, 9.559], [6.033, 1.217, 6.207], [3.886, 8.082, 8.523], [2.784, 2.407, 14.939], [0.846, 2.996, 9.758], [1.328, 10.375, 10.867], [0.066, 0.793, 8.889], [5.911, 3.697, 10.025], [4.447, 2.524, 7.934], [1.002, 2.716, 5.17], [0.747, 8.136, 12.167], [7.584, 2.065, 11.074], [8.086, 0.843, 7.893], [1.538, 7.979, 9.706], [3.244, 1.565, 8.463], [6.092, 9.52, 7.739], [6.178, 5.423, 13.034], [9.304, 9.105, 7.942], [6.905, 5.936, 5.936], [1.547, 9.244, 5.774], [5.449, 5.414, 8.186], [9.769, 4.477, 8.403], [0.288, 3.91, 7.303], [2.596, 6.413, 5.897], [8.445, 0.392, 12.965], [10.462, 9.365, 5.495], [8.638, 10.23, 10.296], [6.982, 0.121, 6.909], [8.509, 6.766, 12.884], [3.169, 4.463, 9.449], [2.14, 1.703, 5.785], [3.753, 6.335, 13.215], [7.837, 5.301, 12.909], [4.805, 9.402, 8.71], [7.857, 9.764, 5.841], [8.628, 3.539, 9.134], [3.27, 8.793, 11.608], [8.753, 5.523, 7.713], [1.642, 5.239, 5.299], [1.582, 4.38, 10.14], [5.622, 3.816, 6.034], [9.032, 7.354, 5.878], [8.516, 5.862, 6.149], [8.713, 0.918, 11.495], [4.952, 2.414, 6.383], [0.911, 1.376, 10.216], [9.152, 8.893, 6.306], [4.192, 6.049, 5.877], [2.104, 0.169, 5.233], [2.278, 7.878, 5.192], [9.487, 4.816, 5.288], [1.72, 4.655, 11.671], [2.717, 1.627, 9.981], [5.515, 5.344, 6.55], [2.284, 7.912, 8.274], [5.364, 9.563, 10.212], [2.138, 6.531, 7.452], [2.01, 1.713, 7.421], [9.185, 0.036, 8.771], [1.712, 8.856, 11.133], [5.025, 6.353, 12.303], [7.539, 3.522, 10.352], [3.814, 0.082, 8.301], [1.738, 9.137, 7.377], [0.298, 5.31, 9.422], [10.182, 1.612, 11.394], [4.877, 5.934, 10.737], [5.088, 10.326, 12.792], [4.839, 9.202, 11.71], [0.465, 4.179, 5.712], [3.65, 2.209, 5.435], [5.681, 7.871, 12.187], [7.33, 10.362, 25.205], [2.082, 3.351, 25.222], [7.443, 8.768, 21.047], [2.082, 10.356, 25.21], [4.526, 6.848, 25.271], [5.015, 6.857, 19.796], [5.955, 3.351, 23.731], [9.77, 3.355, 25.268], [7.33, 3.358, 25.198], [0.71, 10.356, 23.739], [9.771, 6.858, 25.262], [9.133, 8.217, 20.26], [6.463, 6.882, 21.512], [3.412, 3.53, 21.422], [0.765, 3.066, 21.676], [2.514, 5.315, 21.127], [7.494, 4.869, 21.104], [2.082, 6.858, 25.221], [4.526, 3.346, 25.266], [0.712, 3.357, 23.748], [9.954, 1.57, 21.12], [3.168, 2.453, 19.132], [10.095, 5.106, 23.453], [6.152, 8.561, 17.223], [2.118, 8.604, 23.259], [0.715, 10.404, 21.681], [6.115, 10.278, 21.645], [6.31, 5.192, 19.526], [7.367, 8.605, 23.254], [10.428, 6.71, 19.803], [10.093, 8.607, 23.447], [1.44, 8.354, 19.447], [2.121, 5.108, 23.266], [8.625, 8.606, 24.836], [3.374, 1.598, 24.844], [4.896, 3.527, 19.252], [4.132, 7.737, 18.154], [7.368, 5.114, 23.25], [2.4, 1.899, 20.964], [4.525, 10.348, 25.269], [1.218, 5.117, 19.71], [9.771, 10.356, 25.262], [8.621, 1.606, 24.833], [7.365, 1.607, 23.247], [8.425, 0.264, 20.591], [0.969, 6.892, 21.64], [10.094, 1.609, 23.449], [4.838, 1.599, 23.447], [3.212, 10.506, 20.79], [6.576, 6.987, 16.2], [4.844, 5.102, 23.456], [3.374, 8.598, 24.844], [3.79, 5.286, 19.464], [2.019, 7.526, 17.483], [8.622, 5.106, 24.836], [2.18, 8.866, 21.191], [5.956, 10.352, 23.736], [6.048, 3.393, 21.53], [0.651, 1.493, 19.584], [8.924, 5.432, 19.91], [2.118, 1.611, 23.259], [4.842, 8.6, 23.453], [2.506, 1.491, 16.251], [7.332, 6.857, 25.215], [6.394, 8.428, 19.329], [0.712, 6.857, 23.744], [5.961, 6.852, 23.741], [3.377, 5.099, 24.849], [6.843, 1.543, 20.99], [5.944, 1.714, 19.271], [3.57, 7.239, 21.142], [2.462, 6.727, 15.808], [4.369, 2.762, 14.684], [7.736, 9.649, 16.773], [4.531, 5.289, 15.525], [5.041, 9.761, 16.148], [8.453, 2.935, 20.921], [8.015, 4.742, 11.323], [10.095, 2.344, 14.232], [1.86, 3.755, 15.112], [1.044, 3.366, 17.69], [9.077, 2.682, 16.649], [2.283, 1.546, 13.631], [2.918, 9.63, 14.565], [3.503, 10.651, 18.13], [9.876, 9.94, 18.149], [8.434, 4.313, 13.996], [1.176, 5.971, 13.702], [8.119, 5.025, 17.249], [4.333, 2.252, 12.174], [1.602, 9.253, 16.803], [0.098, 6.776, 17.782], [5.476, 3.72, 17.428], [7.394, 8.843, 14.097], [9.344, 7.33, 10.548], [6.601, 1.674, 16.323]]}, "run_times": ["melt and quench of 2 cells with the learned potential PET-MAD, 64 runs (168 atoms): 2,013 to 5,289 s each on 4 vCPUs (AMD EPYC, Intel Xeon).", "r²SCAN relaxation, 127 runs (168 atoms): 137 to 1,746 s each on 16 vCPUs (AMD EPYC, Intel Xeon).", "HSE06 single point, 4 runs (168 atoms): 495 to 1,125 s each on 16 vCPUs (AMD EPYC, Intel Xeon).", "r²SCAN relaxation (168 atoms): 643 s on 16 vCPUs (AMD EPYC)."]}